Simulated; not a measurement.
{"material": "amorphous SiO₂/largely crystalline HfO₂ with an oxide layer of 75% Ta and 25% Sr", "family": "dipole layers between amorphous silica and largely crystalline hafnia", "design": {"dopant": "Ta", "codopant": "Sr", "share": 25}, "added_cations_1e14_per_cm2": {"Sr": 1.81, "Ta": 5.44}, "method": "Learned potentials made this structure. NEP89 quenched the two films, and PET-MAD relaxed them, and then, with every mass set to 25 u, melted the middle of the stack at 5000 K, held it at 3200 K for 4.5 ps, cooled it to 1400 K in 9 ps and then to 100 K, and relaxed it. r²SCAN at 500 eV (PAW, Γ point, dipole correction) then relaxed it for up to 12 steps, towards 0.12 eV/Å. Atoms tagged 0 stayed where the potentials put them, and those tagged 2 moved as one body. The undoped stacks' and crystalline oxides' values were calculated beforehand in the DFT code, with the same PAW files. A threshold shift is the vacuum step of a blank, which is the same stack with a layer of HfO₂, less this stack's.", "check_against_measurements": "This method missed its check: for six elements, differences between mean shifts were 0.32 V off, where 0.25 was allowed and predicting no change gives 0.44. That supports a large change's direction, and not its size. The other quantities are unchecked. Measured with Sr alone, in other stacks: the most negative of five caps of unknown dose (Kirsch et al., Applied Physics Letters, 2008), whose shifts were 0.25 to 0.6 V in size (Sivasubramani et al., VLSI Symposium 2007).", "limits": "There is no silicon channel, gate metal or fixed charge, and the layer was put at the interface by hand. The potentials have no explicit long-range electrostatics. PET-MAD's energies favour large dipoles more than r²SCAN's do, so it probably exaggerates differences between layers. The slab's free faces can set its gap. The melt's height is fixed by an assumed volume for each oxide, which the added thickness mostly repeats.", "note": "This is one small glass. Its step scatters from glass to glass by 0.6 to 1.2 V, depending on the layer, so only the mean of many is a prediction. A state's shares are as the DFT code divides it among the atoms, and another division would give other shares.", "zero_of_the_shifts": "The blank only adds HfO₂ to HfO₂, which should shift nothing, yet its vacuum step lies 0.26 ± 0.05 V from that of the stack with no layer, for an unknown cause. So the zero of these shifts is unsure by about that much, and those from the blank were mostly more negative than the measured ones.", "threshold_shift_of_all_cells_V": {"mean": -0.465, "standard_error": 0.065, "cells": 127, "mean_from_the_stack_with_no_layer": -0.205}, "r2SCAN": {"vacuum_step_hafnia_less_silica_eV": -1.843, "slab_gap_eV": 3.33, "highest_filled_state_shares": {"Si": 0.05, "O": 0.94, "Hf": 0.0, "Ta": 0.0, "Sr": 0.01}, "lowest_empty_state_shares": {"Si": 0.01, "O": 0.4, "Hf": 0.04, "Ta": 0.54, "Sr": 0.01}, "threshold_shift_V": 0.37, "largest_force_left_eV_per_angstrom": 1.431, "dopants": {"Sr": {"effective_coordination_number": 4.52, "oxygen_bond_angstrom": 2.483, "share_of_its_oxygens_on_Si": 0.3, "share_of_its_oxygens_on_Hf": 0.6}, "Ta": {"effective_coordination_number": 4.62, "oxygen_bond_angstrom": 1.912, "share_of_its_oxygens_on_Si": 0.26, "share_of_its_oxygens_on_Hf": 0.43}}, "Si_O_Si_bridges": 44, "oxygens_on_one_Si": 8, "O_O_bonds": 0}, "structure_from_the_learned_potentials": {"cell_angstrom": [10.5, 10.5, 30.0], "elements": "Si Si O O O O O Si O O Si O O O Si O O O Si O O Si Si O O O O Si O O O O Si O Si O Si O Si O O O O O Si O Si Si Si O O Si Si O O O O O O Si O O O O O Si O Si Si O Si O O O O Hf O Hf Hf Hf O O O O O O Hf Hf Hf O O O Hf Hf Hf O O O O O Hf O O O O Hf Hf O O Hf O Hf O O O Hf Hf O O O Hf Hf O O Hf O Hf Hf O Hf O Hf O O O O O O O O O O O O O O O O Ta Ta O O O Ta O Ta O O O O O O Sr Ta O O O Ta Sr", "tags": "0001110101000000110010010001101100011110110111111000000001011011000101102221221221121121121221121121222211112222121212121211112221221111111122221111111111111111111111111", "positions_angstrom": [[7.484, 8.54, 6.411], [7.099, 0.85, 6.4], [1.597, 6.34, 6.069], [5.202, 0.652, 12.479], [2.312, 4.02, 15.226], [7.868, 1.035, 11.666], [4.735, 9.194, 9.078], [1.586, 9.622, 11.669], [6.748, 2.186, 5.533], [9.933, 2.69, 11.682], [2.865, 2.581, 6.536], [6.34, 3.605, 7.644], [8.898, 7.745, 6.458], [1.711, 3.65, 6.099], [1.023, 4.974, 6.71], [5.766, 0.5, 7.299], [1.143, 6.046, 13.91], [6.898, 7.076, 12.472], [5.43, 6.338, 6.175], [4.28, 2.982, 5.896], [5.683, 2.635, 11.002], [6.027, 9.98, 8.55], [9.657, 0.68, 8.23], [9.805, 4.581, 9.84], [5.428, 6.012, 7.79], [2.886, 7.628, 8.026], [1.308, 4.886, 8.312], [2.69, 2.507, 15.656], [0.714, 6.444, 11.136], [9.919, 5.189, 6.518], [6.337, 0.325, 9.889], [9.513, 7.21, 12.99], [6.574, 5.019, 8.426], [10.076, 2.051, 9.024], [5.82, 3.424, 6.103], [1.544, 3.195, 10.256], [6.233, 1.126, 11.281], [3.273, 1.739, 14.324], [0.616, 6.974, 12.709], [6.456, 7.503, 5.745], [2.572, 0.281, 12.236], [8.704, 6.801, 10.53], [7.07, 8.876, 7.959], [5.828, 5.473, 18.566], [5.12, 4.135, 10.753], [6.354, 4.888, 10.006], [8.36, 7.535, 11.907], [3.765, 0.519, 13.317], [9.008, 10.378, 11.064], [3.097, 2.569, 8.135], [2.08, 8.963, 5.94], [1.762, 10.338, 6.77], [2.645, 7.499, 6.421], [8.332, 1.097, 7.42], [2.472, 10.2, 8.214], [7.482, 9.965, 5.599], [10.321, 6.966, 8.469], [2.341, 8.943, 10.376], [4.007, 6.961, 5.732], [10.099, 6.168, 9.957], [1.387, 8.414, 12.744], [2.395, 1.121, 6.015], [9.156, 10.218, 9.447], [3.788, 4.356, 9.851], [0.201, 0.15, 7.099], [9.241, 6.435, 7.348], [7.943, 5.784, 8.039], [10.408, 3.104, 10.25], [3.154, 8.936, 8.948], [0.086, 10.309, 11.523], [2.446, 3.793, 9.091], [5.884, 4.93, 5.447], [5.66, 4.114, 22.537], [5.662, 7.614, 22.53], [8.188, 0.62, 22.731], [5.917, 7.436, 20.358], [8.185, 7.618, 22.728], [4.404, 0.614, 24.114], [5.595, 0.44, 20.426], [9.653, 4.116, 24.126], [2.934, 7.611, 22.721], [2.639, 7.514, 15.564], [4.35, 6.115, 20.458], [0.413, 0.627, 22.532], [0.204, 5.954, 16.786], [7.674, 1.97, 16.923], [4.405, 4.112, 24.119], [9.096, 6.236, 18.124], [2.811, 5.615, 19.258], [5.694, 2.366, 24.494], [8.629, 0.399, 14.635], [0.409, 4.114, 22.543], [9.654, 7.617, 24.115], [8.068, 2.287, 19.054], [10.493, 4.185, 20.383], [3.254, 2.36, 24.548], [9.704, 6.085, 20.122], [9.45, 2.43, 20.643], [0.445, 9.369, 24.477], [3.906, 0.98, 19.488], [1.822, 9.365, 23.01], [0.411, 7.613, 22.532], [2.938, 0.617, 22.723], [3.255, 9.362, 24.535], [1.534, 5.797, 20.889], [0.185, 0.706, 20.454], [5.597, 4.255, 20.286], [8.22, 9.104, 11.653], [8.504, 5.872, 24.547], [9.657, 0.618, 24.117], [5.664, 0.624, 22.535], [1.818, 2.364, 23.022], [8.911, 4.164, 18.742], [5.693, 9.365, 24.481], [6.127, 3.038, 18.58], [7.07, 5.866, 23.019], [2.478, 2.34, 18.77], [8.185, 4.117, 22.74], [1.305, 4.076, 18.858], [3.255, 5.867, 24.545], [2.922, 9.523, 19.15], [7.072, 9.369, 23.018], [1.551, 2.317, 20.755], [9.662, 9.383, 20.667], [8.306, 9.376, 19.134], [6.66, 2.381, 20.838], [4.402, 7.611, 24.109], [1.817, 5.861, 23.022], [8.506, 9.368, 24.546], [0.444, 7.724, 20.361], [0.444, 5.869, 24.493], [7.07, 2.368, 23.024], [1.697, 9.471, 20.874], [9.422, 0.738, 18.807], [4.6, 9.081, 20.102], [3.743, 3.747, 19.649], [6.883, 5.739, 20.962], [2.117, 7.63, 19.089], [7.445, 7.55, 18.995], [3.846, 2.529, 16.923], [8.506, 2.367, 24.553], [5.693, 5.866, 24.486], [0.446, 2.364, 24.496], [2.934, 4.113, 22.737], [3.042, 5.568, 17.255], [7.332, 4.598, 13.794], [8.364, 9.644, 17.07], [4.938, 7.737, 17.387], [5.898, 6.19, 16.876], [1.784, 5.806, 15.797], [1.529, 1.878, 16.577], [5.257, 6.704, 14.93], [3.194, 9.736, 17.088], [5.794, 2.754, 16.715], [5.721, 4.42, 15.962], [6.039, 5.76, 13.452], [6.872, 0.434, 18.946], [6.0, 9.353, 15.606], [6.933, 9.31, 20.904], [7.709, 6.37, 16.635], [9.982, 8.082, 18.504], [5.882, 1.497, 15.333], [0.26, 10.312, 16.734], [7.341, 0.166, 15.878], [1.468, 0.5, 18.835], [4.908, 4.881, 12.202], [3.805, 9.7, 14.241], [4.132, 8.71, 15.839], [8.726, 2.601, 13.533]]}, "structure_after_r2SCAN": {"cell_angstrom": [10.5, 10.5, 30.0], "elements": "Si Si O O O O O Si O O Si O O O Si O O O Si O O Si Si O O O O Si O O O O Si O Si O Si O Si O O O O O Si O Si Si Si O O Si Si O O O O O O Si O O O O O Si O Si Si O Si O O O O Hf O Hf Hf Hf O O O O O O Hf Hf Hf O O O Hf Hf Hf O O O O O Hf O O O O Hf Hf O O Hf O Hf O O O Hf Hf O O O Hf Hf O O Hf O Hf Hf O Hf O Hf O O O O O O O O O O O O O O O O Ta Ta O O O Ta O Ta O O O O O O Sr Ta O O O Ta Sr", "tags": "0001110101000000110010010001101100011110110111111000000001011011000101102221221221121121121221121121222211112222121212121211112221221111111122221111111111111111111111111", "positions_angstrom": [[7.484, 8.54, 6.411], [7.099, 0.85, 6.4], [1.597, 6.34, 6.069], [5.414, 0.383, 12.243], [2.785, 3.64, 14.783], [8.021, 0.981, 11.614], [4.735, 9.194, 9.078], [1.65, 9.51, 11.649], [6.748, 2.186, 5.533], [10.06, 2.623, 11.676], [2.865, 2.581, 6.536], [6.34, 3.605, 7.644], [8.898, 7.745, 6.458], [1.711, 3.65, 6.099], [1.023, 4.974, 6.71], [5.766, 0.5, 7.299], [1.407, 5.803, 13.644], [7.051, 6.934, 12.557], [5.43, 6.338, 6.175], [4.28, 2.982, 5.896], [5.766, 2.566, 10.984], [6.027, 9.98, 8.55], [9.657, 0.68, 8.23], [9.812, 4.54, 9.831], [5.428, 6.012, 7.79], [2.886, 7.628, 8.026], [1.308, 4.886, 8.312], [3.24, 2.218, 15.39], [0.81, 6.396, 11.023], [9.919, 5.189, 6.518], [6.507, 0.333, 9.793], [9.675, 7.073, 12.977], [6.574, 5.019, 8.426], [10.076, 2.051, 9.024], [5.82, 3.424, 6.103], [1.575, 3.186, 10.243], [6.421, 1.092, 11.19], [3.781, 1.339, 14.165], [0.757, 6.837, 12.603], [6.456, 7.503, 5.745], [2.702, 0.117, 12.195], [8.764, 6.752, 10.54], [7.07, 8.876, 7.959], [6.118, 5.077, 18.143], [5.187, 4.065, 10.763], [6.38, 4.861, 10.004], [8.471, 7.446, 11.949], [4.054, 0.168, 13.085], [9.113, 10.294, 11.063], [3.097, 2.569, 8.135], [2.08, 8.963, 5.94], [1.762, 10.338, 6.77], [2.645, 7.499, 6.421], [8.332, 1.097, 7.42], [2.472, 10.2, 8.214], [7.482, 9.965, 5.599], [10.321, 6.966, 8.469], [2.356, 8.836, 10.352], [4.007, 6.961, 5.732], [10.132, 6.122, 9.92], [1.477, 8.304, 12.731], [2.395, 1.121, 6.015], [9.249, 10.168, 9.441], [3.832, 4.299, 9.895], [0.201, 0.15, 7.099], [9.241, 6.435, 7.348], [7.943, 5.784, 8.039], [10.444, 3.081, 10.241], [3.154, 8.936, 8.948], [0.19, 10.235, 11.523], [2.476, 3.796, 9.096], [5.884, 4.93, 5.447], [6.31, 3.576, 22.036], [6.312, 7.077, 22.029], [8.838, 0.083, 22.23], [6.381, 6.927, 19.893], [8.835, 7.081, 22.227], [5.054, 0.076, 23.613], [6.212, -0.091, 19.922], [10.303, 3.579, 23.625], [3.584, 7.073, 22.22], [3.134, 7.098, 15.198], [4.893, 5.58, 20.153], [1.063, 0.089, 22.032], [0.728, 5.397, 16.425], [8.326, 1.651, 16.475], [5.055, 3.574, 23.619], [9.661, 5.671, 17.656], [3.439, 5.077, 18.806], [6.344, 1.828, 23.993], [9.098, 0.027, 14.248], [1.059, 3.577, 22.042], [10.304, 7.08, 23.614], [8.688, 1.795, 18.6], [11.106, 3.69, 19.911], [3.904, 1.822, 24.048], [10.275, 5.569, 19.676], [10.094, 1.904, 20.161], [1.095, 8.831, 23.976], [4.563, 0.427, 18.93], [2.472, 8.827, 22.509], [1.061, 7.075, 22.031], [3.588, 0.08, 22.223], [3.905, 8.824, 24.034], [2.126, 5.28, 20.408], [0.783, 0.146, 19.982], [6.192, 3.75, 19.858], [8.343, 9.02, 11.688], [9.154, 5.335, 24.047], [10.307, 0.081, 23.616], [6.314, 0.087, 22.034], [2.468, 1.827, 22.522], [9.558, 3.641, 18.288], [6.343, 8.828, 23.981], [6.836, 2.721, 18.114], [7.72, 5.329, 22.518], [3.088, 1.795, 18.394], [8.835, 3.58, 22.239], [1.945, 3.575, 18.437], [3.905, 5.33, 24.044], [3.555, 8.95, 18.677], [7.722, 8.831, 22.517], [2.198, 1.751, 20.299], [10.247, 8.848, 20.178], [8.894, 8.86, 18.62], [7.281, 1.833, 20.337], [5.052, 7.074, 23.608], [2.467, 5.324, 22.521], [9.156, 8.83, 24.045], [1.032, 7.193, 19.876], [1.094, 5.331, 23.993], [7.72, 1.831, 22.524], [2.303, 8.92, 20.39], [9.987, 0.183, 18.349], [5.128, 8.607, 19.863], [4.368, 3.21, 19.241], [7.488, 5.267, 20.426], [2.682, 7.093, 18.616], [7.798, 7.071, 18.303], [4.488, 2.316, 16.525], [9.156, 1.829, 24.052], [6.343, 5.328, 23.985], [1.096, 1.826, 23.996], [3.584, 3.576, 22.236], [3.551, 5.125, 16.812], [7.766, 4.356, 13.23], [8.961, 9.169, 16.56], [5.355, 7.553, 17.279], [6.512, 6.098, 16.712], [2.277, 5.406, 15.397], [2.148, 1.562, 16.373], [5.744, 6.628, 14.923], [3.554, 9.327, 16.63], [6.394, 2.605, 16.242], [6.293, 4.289, 15.448], [6.389, 5.424, 13.437], [7.435, -0.061, 18.373], [6.381, 9.229, 15.372], [7.561, 8.775, 20.356], [8.297, 5.842, 16.182], [10.483, 7.535, 18.047], [6.574, 1.406, 14.859], [0.928, 9.838, 16.268], [7.904, -0.143, 15.564], [2.065, -0.066, 18.408], [5.07, 4.763, 12.255], [4.171, 9.259, 13.861], [4.626, 8.332, 15.457], [9.072, 2.406, 13.607]]}, "run_times": ["melt and quench of 2 cells with the learned potential PET-MAD, 64 runs (169 atoms): 2,132 to 3,980 s each on 4 vCPUs (AMD EPYC, Intel Xeon).", "r²SCAN relaxation, 128 runs (169 atoms): 130 to 752 s each on 16 vCPUs (AMD EPYC, Intel Xeon).", "HSE06 single point, 4 runs (169 atoms): 419 to 652 s each on 16 vCPUs (AMD EPYC)."]}